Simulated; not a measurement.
{"formula": "Nb3Cl8", "space_group": "P-3m1", "property": "band gap", "method": {"name": "HSE06, without phonons or spin–orbit coupling", "program": "dft", "known_error": "We have no test on such magnets, and in our tests on 44 magnetic insulators of 3d metals HSE06 missed the measured gap by 0.7 eV on average."}, "notes": ["HSE06's band edges were sought on its k-mesh, at points where the ground state's bands lie at or near their edges, and where its own levels pointed to a narrower gap. So a place that symmetry doesn't fix is usually taken from those bands, and is only rough.", "An atomic sphere holds only a third to three quarters of a 4d or 5d ion's spin.", "Coordinates of k are in the reciprocal axes of the conventional cell.", "The remaining notes are on the crystal's structure and ground state.", "r²SCAN+rVV10 can choose the wrong magnetic order, or give one to a crystal that really has none."], "caution": "The crystal's structure or ground state is in some doubt; see the notes after the results.", "structure": {"cell": {"a": 6.74, "c": 12.266}, "sites": [["Nb", "6i", 0.4714, 0.5286, 0.2465], ["Cl", "2d", "1/3", "2/3", 0.0971], ["Cl", "2d", "1/3", "2/3", 0.6437], ["Cl", "6i", 0.1643, 0.8357, 0.8636], ["Cl", "6i", 0.168, 0.832, 0.3804]], "relaxed_in": "r²SCAN+rVV10", "starting_structure": "a calculated one from the Materials Project"}, "values": {"band_gap_eV": 1.11, "gap_type": "indirect", "valence_top_at": "A", "conduction_bottom_at": "M", "least_direct_gap_eV": 1.35, "least_direct_gap_at": "near k = (0.33, 0, 0.5)", "sizes_of_the_largest_moments_within_atomic_spheres_μB": {"Nb": 0.18}}, "measured": ["Measured: optical gap 1.12 eV (100 nm, optical absorption peak)."], "ground_state": {"method": "r²SCAN+rVV10", "program": "dft", "energy_above_hull_meV_per_atom": 0, "band_gap_eV": 0.5, "magnetic_order": "antiferromagnetic", "kind_of_order_is_decided_in_this_method": false}, "notes_on_the_results": {"notes": ["The remaining notes are on the crystal's structure and ground state.", "The magnetic order is undecided, since the lowest states are too close to rank with confidence.", "The gap depends on the order: in r²SCAN+rVV10 and on the same k-points, another state, with a net moment of 1.0 μB per formula unit, has a gap that is 0.12 eV narrower."]}, "run_times": {"this_property": ["HSE06 single point with band energies (22 atoms, 18 k-points, bands at 2 k-points, spin-polarised): 82 s on 16 vCPUs (AMD EPYC)."]}}